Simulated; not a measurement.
{"formula": "CeZrGe2O8", "space_group": "I-4m2", "property": "electric field gradients and quadrupole couplings", "method": {"name": "r²SCAN", "program": "dft", "known_error": "In our tests on 74 crystals, 83 quadrupole couplings of various elements lay typically 10% from the measured ones, and within 25% four times in five, though small ones can be far off."}, "notes": ["The gradients are for atoms at rest. Vzz is the tensor's principal value of largest size. A coupling is the size of eQVzz/h, for the isotope's tabulated quadrupole moment Q (Stone, IAEA, INDC(NDS)-0833, 2021). A site's number counts its element's sites in the structure's order.", "Spin–orbit coupling is left out, which can move the gradients at and beside Ce. In our tests it moved some heavy elements' by next to nothing, and Bi's in Bi₂Se₃ by over half.", "The remaining notes are on the crystal's structure and ground state.", "The gap in r²SCAN is typically 20 to 30% too narrow, by our tests."], "values": {"sites": {"Ce": {"Vzz_1e21_V_per_m2": 13.3, "asymmetry": 0.0}, "Zr": {"Vzz_1e21_V_per_m2": 2.91, "asymmetry": 0.0, "isotope": "91Zr", "quadrupole_coupling_size_MHz": 12.4, "highest_NQR_line_MHz": 3.72}, "Ge1": {"Vzz_1e21_V_per_m2": -3.6, "asymmetry": 0.0, "isotope": "73Ge", "quadrupole_coupling_size_MHz": 17.1, "highest_NQR_line_MHz": 2.84}, "Ge2": {"Vzz_1e21_V_per_m2": -9.27, "asymmetry": 0.0, "isotope": "73Ge", "quadrupole_coupling_size_MHz": 43.9, "highest_NQR_line_MHz": 7.32}, "O1": {"Vzz_1e21_V_per_m2": 9.06, "asymmetry": 0.17, "Vzz_axis": "towards a neighbouring Ge", "isotope": "17O", "quadrupole_coupling_size_MHz": 5.61, "highest_NQR_line_MHz": 1.67}, "O2": {"Vzz_1e21_V_per_m2": 8.31, "asymmetry": 0.39, "Vzz_axis": "at 13° to its shortest bond (to Ge)", "isotope": "17O", "quadrupole_coupling_size_MHz": 5.14, "highest_NQR_line_MHz": 1.5}}}, "structure": {"cell": {"a": 6.901, "c": 6.37}, "sites": [["Ce", "2a", 0, 0, 0], ["Zr", "2c", 0, 0.5, 0.25], ["Ge", "2b", 0, 0, 0.5], ["Ge", "2d", 0, 0.5, 0.75], ["O", "8i", 0.1933, 0, 0.679], ["O", "8i", 0.3208, 0, 0.0568]], "relaxed_in": "r²SCAN", "starting_structure": "a calculated one from the Alexandria database"}, "ground_state": {"method": "r²SCAN", "program": "dft", "energy_above_hull_meV_per_atom": 53, "magnetic_order": "none"}, "notes_on_the_results": {"notes": ["By Löwdin's projections, O1's p orbital along the axis of Vzz holds 1.53 electrons, and the two across it 1.74 each on average; O2's p orbital along the axis of Vzz holds 1.53 electrons, and the two across it 1.72 each on average. These counts move charge from anions to cations, so they compare only between sites with like neighbours, and to about 0.03 electron. In our tests such counts followed large changes of a gradient, but not always those of about 10%."]}, "run_times": {"this_property": ["r²SCAN single point with electric field gradients (12 atoms, 256 k-points): 24 s on 4 vCPUs (Intel Xeon).", "r²SCAN single point (12 atoms, 256 k-points): 26 s on 4 vCPUs (Intel Xeon).", "Together these used 3.3 vCPU-minutes."]}}